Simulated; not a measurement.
{"formula": "Cs2YbIBrCl2", "space_group": "I4mm", "property": "spin–orbit splittings at the band edges", "method": {"name": "r²SCAN with spin–orbit coupling", "program": "dft", "known_error": "In our tests on 11 semiconductors with no atom heavier than tellurium, r²SCAN's split-off energies were typically 5% under the measured ones (in Carrier and Wei, arXiv:cond-mat/0403409), while its gaps are usually too narrow, and its spin splittings have had only one test against measurement (Sakano et al., arXiv:1205.3005)."}, "notes": ["The bands, and so the gap, were made self-consistent with spin–orbit coupling, with no atom moved.", "The remaining notes are on the crystal's structure and ground state.", "r²SCAN binds trivalent Yb too weakly, by about 0.6 eV for each Yb atom beyond its usual error, and divalent YbCl₂ by 0.4, in our tests against measurement.", "r²SCAN puts ytterbium's filled 4f states too high, so the real gap may be much wider than r²SCAN's.", "With spin–orbit coupling a gap in r²SCAN+rVV10 is usually too narrow, so it needn't be nearer the real one than the gap without."], "structure": {"cell": {"a": 5.394, "c": 18.359}, "sites": [["Cs", "2a", 0, 0, 0], ["Cs", "2a", 0, 0, 0.2697], ["Yb", "2a", 0, 0, 0.6274], ["I", "2a", 0, 0, 0.7979], ["Br", "2a", 0, 0, 0.4723], ["Cl", "4b", 0, 0.5, 0.1315]], "relaxed_in": "r²SCAN+rVV10", "starting_structure": "a calculated one from the Open Quantum Materials Database"}, "values": {"r²SCAN_gap_without_the_coupling_eV": 1.16, "r²SCAN_gap_with_the_coupling_eV": 0.63, "valence_top_at": "Γ", "conduction_bottom_at": "Γ", "valence_spin_splitting_meV": 0, "valence_spin_splitting_coefficient_α_eV_Å": "under 0.05", "conduction_spin_splitting_meV": 0, "conduction_spin_splitting_coefficient_α_eV_Å": "under 0.05"}, "ground_state": {"method": "r²SCAN+rVV10", "program": "dft", "energy_above_hull_meV_per_atom": 3, "magnetic_order": "none"}, "notes_on_the_results": {"notes": ["Without the coupling, neither edge is a threefold level that lies clear of the other bands, so no split-off energy is given.", "Spins at the valence edge: the band's two branches lie within 1 meV of each other. Near Γ they have no splitting that is linear in k, or one with a coefficient under 0.05 eV Å. The fit gives about 0.007, which is too small to be resolved here.", "Spins at the conduction edge: the band's two branches lie within 1 meV of each other. Near Γ they have no splitting that is linear in k, or one with a coefficient under 0.05 eV Å."]}, "run_times": {"this_property": ["r²SCAN single point, 2 runs (7 atoms): 9 s (36 k-points) and 16 s (147 k-points) on 4 vCPUs (Intel Xeon).", "r²SCAN single point with band energies, 2 runs (7 atoms, 36 k-points): 9 s (bands at 3 k-points) and 20 s (bands at 49 k-points) on 4 vCPUs (Intel Xeon).", "r²SCAN+SOC single point with band energies (7 atoms, 36 k-points, with a search for the band edges over many further k-points): 33 s on 16 vCPUs (Intel Xeon).", "Together these used 12 vCPU-minutes."]}}